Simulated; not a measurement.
{"formula": "C13H12O2S2", "space_group": "P2_1", "property": "electric field gradients and quadrupole couplings", "method": {"name": "r²SCAN+rVV10", "program": "dft", "known_error": "In our tests on 74 crystals, 83 quadrupole couplings of various elements lay typically 10% from the measured ones, and within 25% four times in five, though small ones can be far off."}, "notes": ["The gradients are for atoms at rest. Vzz is the tensor's principal value of largest size. A coupling is the size of eQVzz/h, for the isotope's tabulated quadrupole moment Q (Stone, IAEA, INDC(NDS)-0833, 2021). A site's number counts its element's sites in the structure's order.", "Our tests had no ²H. Where water or a CH₃, NH₃ or NH₄ group turns, a measured coupling is an average, and can be far smaller.", "The remaining notes are on the crystal's structure and ground state.", "In a crystal of molecules, the gap in r²SCAN+rVV10 was typically 35 to 45% narrower than by G₀W₀ in our tests."], "caution": "Some of these results are doubtful; see the notes after them.", "structure": {"cell": {"a": 7.639, "b": 5.272, "c": 14.466, "beta": 103.98}, "sites": [["C", "2a", 0.0355, 0.0053, 0.2816], ["C", "2a", 0.1252, 0.7792, 0.2492], ["C", "2a", 0.1587, 0.5, 0.7266], ["C", "2a", 0.1616, 0.5093, 0.0286], ["C", "2a", 0.1667, 0.515, 0.9333], ["C", "2a", 0.2314, 0.6488, 0.6659], ["C", "2a", 0.2427, 0.311, 0.0867], ["C", "2a", 0.2547, 0.3231, 0.8954], ["C", "2a", 0.2815, 0.3404, 0.7972], ["C", "2a", 0.2803, 0.9454, 0.5279], ["C", "2a", 0.3271, 0.1159, 0.0489], ["C", "2a", 0.335, 0.1232, 0.9541], ["C", "2a", 0.4611, 0.9171, 0.597], ["H", "2a", 0.0317, 0.6429, 0.2077], ["H", "2a", 0.1987, 0.6807, 0.3134], ["H", "2a", 0.0952, 0.6619, 0.0568], ["H", "2a", 0.1071, 0.674, 0.8894], ["H", "2a", 0.2417, 0.3083, 0.1616], ["H", "2a", 0.2248, 0.8389, 0.2108], ["H", "2a", 0.2547, 0.138, 0.5007], ["H", "2a", 0.2641, 0.8161, 0.4674], ["H", "2a", 0.388, -0.0409, 0.0937], ["H", "2a", 0.4046, -0.0238, 0.9247], ["H", "2a", 0.429, 0.4006, 0.4387], ["H", "2a", 0.4874, 0.0716, 0.6486], ["O", "2a", 0.1298, 0.1814, 0.3226], ["O", "2a", 0.4159, 0.2412, 0.7794], ["S", "2a", 0.1064, 0.8751, 0.5908], ["S", "2a", 0.4562, 0.623, 0.6618]], "relaxed_in": "r²SCAN+rVV10", "starting_structure": "a measured one from the Crystallography Open Database"}, "values": {"sites": {"C1": {"Vzz_1e21_V_per_m2": 4.54, "asymmetry": 0.21}, "C2": {"Vzz_1e21_V_per_m2": 0.71, "asymmetry": 0.54}, "C3": {"Vzz_1e21_V_per_m2": -0.46, "asymmetry": 0.46}, "C4": {"Vzz_1e21_V_per_m2": 3.08, "asymmetry": 0.05}, "C5": {"Vzz_1e21_V_per_m2": 3.12, "asymmetry": 0.16}, "C6": {"Vzz_1e21_V_per_m2": -2.81, "asymmetry": 0.69}, "C7": {"Vzz_1e21_V_per_m2": 3.41, "asymmetry": 0.08}, "C8": {"Vzz_1e21_V_per_m2": 2.35, "asymmetry": 0.48}, "C9": {"Vzz_1e21_V_per_m2": 4.27, "asymmetry": 0.17}, "C10": {"Vzz_1e21_V_per_m2": 2.33, "asymmetry": 0.34}, "C11": {"Vzz_1e21_V_per_m2": 3.24, "asymmetry": 0.03}, "C12": {"Vzz_1e21_V_per_m2": 3.39, "asymmetry": 0.12}, "C13": {"Vzz_1e21_V_per_m2": 2.57, "asymmetry": 0.57}, "H1": {"Vzz_1e21_V_per_m2": 2.85, "asymmetry": 0.05, "isotope": "2H", "quadrupole_coupling_size_MHz": 0.197, "highest_NQR_line_MHz": 0.15}, "H2": {"Vzz_1e21_V_per_m2": 2.81, "asymmetry": 0.04, "isotope": "2H", "quadrupole_coupling_size_MHz": 0.194, "highest_NQR_line_MHz": 0.147}, "H3": {"Vzz_1e21_V_per_m2": 2.87, "asymmetry": 0.06, "isotope": "2H", "quadrupole_coupling_size_MHz": 0.199, "highest_NQR_line_MHz": 0.152}, "H4": {"Vzz_1e21_V_per_m2": 2.87, "asymmetry": 0.06, "isotope": "2H", "quadrupole_coupling_size_MHz": 0.199, "highest_NQR_line_MHz": 0.152}, "H5": {"Vzz_1e21_V_per_m2": 2.81, "asymmetry": 0.05, "isotope": "2H", "quadrupole_coupling_size_MHz": 0.194, "highest_NQR_line_MHz": 0.148}, "H6": {"Vzz_1e21_V_per_m2": 2.79, "asymmetry": 0.03, "isotope": "2H", "quadrupole_coupling_size_MHz": 0.193, "highest_NQR_line_MHz": 0.146}, "H7": {"Vzz_1e21_V_per_m2": 2.77, "asymmetry": 0.04, "isotope": "2H", "quadrupole_coupling_size_MHz": 0.191, "highest_NQR_line_MHz": 0.145}, "H8": {"Vzz_1e21_V_per_m2": 2.76, "asymmetry": 0.03, "isotope": "2H", "quadrupole_coupling_size_MHz": 0.19, "highest_NQR_line_MHz": 0.144}, "H9": {"Vzz_1e21_V_per_m2": 2.79, "asymmetry": 0.05, "isotope": "2H", "quadrupole_coupling_size_MHz": 0.193, "highest_NQR_line_MHz": 0.147}, "H10": {"Vzz_1e21_V_per_m2": 2.83, "asymmetry": 0.05, "isotope": "2H", "quadrupole_coupling_size_MHz": 0.196, "highest_NQR_line_MHz": 0.149}, "H11": {"Vzz_1e21_V_per_m2": 2.78, "asymmetry": 0.02, "isotope": "2H", "quadrupole_coupling_size_MHz": 0.192, "highest_NQR_line_MHz": 0.145}, "H12": {"Vzz_1e21_V_per_m2": 2.63, "asymmetry": 0.03, "isotope": "2H", "quadrupole_coupling_size_MHz": 0.181, "highest_NQR_line_MHz": 0.137}, "O1": {"Vzz_1e21_V_per_m2": -15.9, "asymmetry": 0.08, "Vzz_axis": "at 89° to its shortest bond (to C)", "isotope": "17O", "quadrupole_coupling_size_MHz": 9.87, "highest_NQR_line_MHz": 2.96}, "O2": {"Vzz_1e21_V_per_m2": -17.1, "asymmetry": 0.16, "Vzz_axis": "at 90° to its shortest bond (to C)", "isotope": "17O", "quadrupole_coupling_size_MHz": 10.6, "highest_NQR_line_MHz": 3.16}, "S1": {"Vzz_1e21_V_per_m2": -19.5, "asymmetry": 0.97, "isotope": "33S", "quadrupole_coupling_size_MHz": 32.6, "highest_NQR_line_MHz": 18.7}, "S2": {"Vzz_1e21_V_per_m2": -19.6, "asymmetry": 0.98, "isotope": "33S", "quadrupole_coupling_size_MHz": 32.9, "highest_NQR_line_MHz": 18.9}}}, "ground_state": {"method": "r²SCAN+rVV10", "program": "dft", "energy_above_hull_meV_per_atom": 184, "magnetic_order": "none"}, "notes_on_the_results": {"notes": ["By Löwdin's projections, O1's p orbital along the axis of Vzz holds 1.83 electrons, and the two across it 1.46 each on average; O2's p orbital along the axis of Vzz holds 1.84 electrons, and the two across it 1.45 each on average. These counts move charge from anions to cations, so they compare only between sites with like neighbours, and to about 0.03 electron. In our tests such counts followed large changes of a gradient, but not always those of about 10%.", "Where the asymmetry is near 1, Vzz's sign and axis say little.", "The remaining notes are on the crystal's structure and ground state.", "Its volume ends 8% smaller than in the measured structure from which it began. The calculation leaves out thermal and zero-point expansion."]}, "run_times": {"this_property": ["r²SCAN+rVV10 single point with electric field gradients (58 atoms, 72 k-points): 48 s on 16 vCPUs (Intel Xeon).", "r²SCAN+rVV10 single point (58 atoms, 72 k-points): 62 s on 16 vCPUs (Intel Xeon).", "Together these used 29 vCPU-minutes."]}}